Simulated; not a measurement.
{"material": "amorphous SiO₂/largely crystalline HfO₂ with an oxide layer of 75% Ta and 25% Mo", "family": "dipole layers between amorphous silica and largely crystalline hafnia", "design": {"dopant": "Mo", "codopant": "Ta", "share": 75}, "added_cations_1e14_per_cm2": {"Mo": 1.81, "Ta": 5.44}, "method": "Learned potentials made this structure. NEP89 quenched the two films, and PET-MAD relaxed them, and then, with every mass set to 25 u, melted the middle of the stack at 5000 K, held it at 3200 K for 4.5 ps, cooled it to 1400 K in 9 ps and then to 100 K, and relaxed it. r²SCAN at 500 eV (PAW, Γ point, dipole correction) then relaxed it for up to 12 steps, towards 0.12 eV/Å. Atoms tagged 0 stayed where the potentials put them, and those tagged 2 moved as one body. The undoped stacks' and crystalline oxides' values were calculated beforehand in the DFT code, with the same PAW files. A threshold shift is the vacuum step of a blank, which is the same stack with a layer of HfO₂, less this stack's.", "check_against_measurements": "This method missed its check: for six elements, differences between mean shifts were 0.32 V off, where 0.25 was allowed and predicting no change gives 0.44. That supports a large change's direction, and not its size. The other quantities are unchecked. No measured shift was compared for Mo.", "limits": "There is no silicon channel, gate metal or fixed charge, and the layer was put at the interface by hand. The potentials have no explicit long-range electrostatics. PET-MAD's energies favour large dipoles more than r²SCAN's do, so it probably exaggerates differences between layers. The slab's free faces can set its gap. The melt's height is fixed by an assumed volume for each oxide, which the added thickness mostly repeats.", "note": "This is one small glass. Its step scatters from glass to glass by 0.6 to 1.2 V, depending on the layer, so only the mean of many is a prediction. A state's shares are as the DFT code divides it among the atoms, and another division would give other shares.", "zero_of_the_shifts": "The blank only adds HfO₂ to HfO₂, which should shift nothing, yet its vacuum step lies 0.26 ± 0.05 V from that of the stack with no layer, for an unknown cause. So the zero of these shifts is unsure by about that much, and those from the blank were mostly more negative than the measured ones.", "threshold_shift_of_all_cells_V": {"mean": -0.332, "standard_error": 0.071, "cells": 123, "mean_from_the_stack_with_no_layer": -0.061}, "r2SCAN": {"vacuum_step_hafnia_less_silica_eV": -0.255, "slab_gap_eV": 1.622, "highest_filled_state_shares": {"Si": 0.0, "O": 0.94, "Hf": 0.05, "Ta": 0.01, "Mo": 0.0}, "lowest_empty_state_shares": {"Si": 0.01, "O": 0.39, "Hf": 0.0, "Ta": 0.03, "Mo": 0.56}, "threshold_shift_V": -1.528, "largest_force_left_eV_per_angstrom": 0.037, "dopants": {"Mo": {"effective_coordination_number": 4.1, "oxygen_bond_angstrom": 1.794, "share_of_its_oxygens_on_Si": 0.22, "share_of_its_oxygens_on_Hf": 0.33}, "Ta": {"effective_coordination_number": 4.88, "oxygen_bond_angstrom": 1.924, "share_of_its_oxygens_on_Si": 0.14, "share_of_its_oxygens_on_Hf": 0.68}}, "Si_O_Si_bridges": 45, "oxygens_on_one_Si": 6, "O_O_bonds": 0}, "structure_from_the_learned_potentials": {"cell_angstrom": [10.5, 10.5, 30.0], "elements": "Si Si Si O O Si O Si O O O O O Si O Si O Si O O O Si O O Si O O O O O Si Si Si O Si Si O Si O O O O Si O Si O O O O O Si Si O O O Si Si O O O Si O O Si O O O O O O O O O O Hf O Hf Hf Hf O O Hf O O O O O O Hf Hf O Hf Hf O O Hf Hf O O Hf Hf Hf O O O Hf O Hf O Hf Hf O O O O O Hf O O Hf O O O O O O O O O O Hf O O O O O Hf O O Hf O O O Hf O O O Ta Ta Mo Ta Ta O O O O Mo O O O O O O O O Ta O O Ta O O O O", "tags": "01111111100001010101110111110010001100111110011111000000000100001001011121112222112112211221212212122121211122121112112211112121121122212122222111111111111111111111111111111", "positions_angstrom": [[6.223, 4.49, 6.467], [6.342, 4.542, 9.514], [8.647, 3.616, 11.044], [4.296, 2.753, 12.119], [6.467, 7.243, 12.922], [1.667, 5.568, 10.608], [0.886, 4.999, 9.321], [9.821, 6.483, 11.655], [8.932, 5.15, 11.435], [4.187, 0.811, 5.817], [7.568, 8.087, 5.918], [6.368, 3.982, 7.995], [7.666, 4.291, 5.719], [4.98, 6.902, 12.397], [9.73, 7.758, 7.4], [3.691, 1.322, 11.714], [4.166, 2.169, 8.011], [8.555, 0.923, 11.796], [9.373, 4.705, 7.654], [3.266, 6.157, 19.236], [2.077, 1.269, 11.57], [1.076, 0.076, 12.057], [4.89, 8.663, 6.272], [1.244, 10.391, 13.641], [7.815, 6.937, 13.769], [4.83, 4.425, 10.041], [0.797, 5.911, 11.945], [6.706, 9.012, 10.44], [3.679, 10.112, 8.11], [10.27, 10.38, 7.127], [7.233, 10.185, 9.4], [9.988, 9.17, 8.141], [6.169, 7.696, 6.727], [6.127, 0.39, 8.292], [6.23, 7.54, 9.906], [4.161, 4.228, 11.49], [9.416, 6.224, 5.37], [9.2, 7.764, 5.865], [9.675, 3.159, 9.887], [1.06, 0.775, 21.268], [10.283, 6.03, 15.79], [10.134, 7.564, 10.45], [1.139, 8.224, 10.148], [8.571, 9.499, 8.818], [10.389, 3.931, 8.666], [4.904, 7.319, 10.83], [7.717, 0.849, 10.427], [6.897, 6.044, 9.866], [2.218, 7.013, 10.085], [9.094, 7.288, 12.831], [9.216, 4.729, 6.024], [3.746, 9.859, 6.49], [6.428, 7.874, 8.351], [5.076, 3.48, 5.862], [2.205, 9.547, 5.95], [0.645, 10.102, 5.794], [0.906, 2.618, 6.125], [0.977, 9.071, 8.761], [0.717, 1.18, 5.322], [2.618, 4.426, 11.153], [3.995, 2.358, 6.391], [5.842, 6.102, 6.429], [2.51, 2.918, 5.999], [4.596, 0.791, 8.773], [4.42, 0.842, 10.358], [0.59, 2.769, 7.745], [10.373, 3.712, 5.448], [1.581, 9.212, 11.344], [10.183, 8.895, 5.099], [7.701, 0.028, 12.907], [4.096, 0.292, 12.909], [4.68, 5.326, 12.56], [9.834, 4.736, 23.079], [4.611, 6.177, 21.306], [7.963, 5.136, 19.128], [4.47, 8.658, 20.75], [1.085, 0.601, 23.372], [6.334, 8.509, 24.469], [2.83, 3.263, 24.471], [6.334, 9.983, 23.08], [7.649, 3.546, 17.721], [6.171, 2.196, 20.813], [6.333, 2.011, 22.886], [1.134, 3.324, 21.048], [4.896, 4.665, 17.744], [4.582, 1.966, 24.844], [1.084, 1.971, 24.844], [3.958, 2.357, 16.541], [2.814, 7.405, 20.71], [9.834, 3.265, 24.471], [2.835, 9.986, 23.086], [8.314, 9.996, 19.124], [6.331, 3.262, 24.471], [8.31, 5.989, 21.135], [1.084, 7.219, 24.845], [9.837, 8.514, 24.473], [9.503, 2.344, 17.693], [2.834, 2.013, 22.886], [4.449, 3.527, 21.118], [4.583, 0.599, 23.371], [4.581, 5.848, 23.364], [6.331, 7.83, 20.777], [6.337, 7.26, 22.882], [6.262, 6.413, 19.357], [8.079, 1.966, 24.842], [5.915, 1.687, 17.098], [1.117, 8.729, 21.083], [2.798, 2.337, 20.772], [8.085, 7.216, 24.838], [1.083, 5.852, 23.368], [4.445, 10.246, 19.248], [1.08, 4.413, 24.898], [5.406, 1.738, 19.032], [10.148, 0.927, 19.225], [9.385, 3.418, 15.863], [4.582, 4.407, 24.892], [10.034, 2.248, 20.842], [9.431, 3.506, 19.381], [9.84, 2.015, 22.888], [2.834, 8.512, 24.471], [2.61, 0.893, 19.298], [0.432, 0.947, 16.679], [6.387, 9.615, 19.61], [8.038, 1.244, 21.046], [8.082, 4.409, 24.894], [6.576, 4.019, 20.106], [9.836, 9.986, 23.084], [8.288, 8.623, 20.783], [8.096, 8.925, 17.472], [6.333, 4.733, 23.079], [9.926, 7.312, 20.736], [7.923, 1.104, 17.894], [4.585, 7.214, 24.838], [2.832, 7.263, 22.884], [9.844, 7.265, 22.885], [4.548, 0.876, 21.224], [8.082, 5.848, 23.367], [1.101, 6.22, 21.236], [2.83, 4.735, 23.083], [8.083, 0.598, 23.371], [4.586, 9.656, 24.896], [8.082, 9.658, 24.897], [1.086, 9.661, 24.901], [9.352, 7.473, 17.19], [9.452, 10.226, 14.857], [8.697, 2.488, 12.221], [3.087, 3.607, 19.125], [4.68, 4.967, 19.737], [0.902, 10.106, 15.554], [7.738, 9.942, 14.65], [1.175, 10.012, 19.691], [3.259, 3.858, 17.259], [6.336, 3.212, 15.561], [0.378, 8.532, 16.291], [9.621, 6.405, 18.893], [2.838, 9.708, 15.578], [0.783, 4.568, 15.64], [7.876, 5.944, 17.077], [7.114, 0.765, 15.532], [5.749, 9.332, 14.683], [3.899, 7.789, 13.256], [10.036, 0.308, 11.638], [5.035, 10.444, 17.339], [2.633, 8.942, 19.057], [2.544, 5.108, 15.894], [7.71, 4.346, 15.92], [7.162, 3.54, 10.454], [1.112, 3.485, 17.165], [4.041, 9.432, 14.175], [7.982, 8.036, 14.971], [0.817, 3.93, 14.078], [7.767, 5.446, 14.319], [10.202, 8.885, 18.988]]}, "structure_after_r2SCAN": {"cell_angstrom": [10.5, 10.5, 30.0], "elements": "Si Si Si O O Si O Si O O O O O Si O Si O Si O O O Si O O Si O O O O O Si Si Si O Si Si O Si O O O O Si O Si O O O O O Si Si O O O Si Si O O O Si O O Si O O O O O O O O O O Hf O Hf Hf Hf O O Hf O O O O O O Hf Hf O Hf Hf O O Hf Hf O O Hf Hf Hf O O O Hf O Hf O Hf Hf O O O O O Hf O O Hf O O O O O O O O O O Hf O O O O O Hf O O Hf O O O Hf O O O Ta Ta Mo Ta Ta O O O O Mo O O O O O O O O Ta O O Ta O O O O", "tags": "01111111100001010101110111110010001100111110011111000000000100001001011121112222112112211221212212122121211122121112112211112121121122212122222111111111111111111111111111111", "positions_angstrom": [[6.223, 4.49, 6.467], [6.355, 4.569, 9.511], [8.644, 3.675, 11.057], [4.356, 2.812, 12.085], [6.577, 6.994, 13.109], [1.645, 5.567, 10.601], [0.876, 5.027, 9.291], [9.828, 6.502, 11.752], [8.886, 5.212, 11.471], [4.187, 0.811, 5.817], [7.568, 8.087, 5.918], [6.368, 3.982, 7.995], [7.666, 4.291, 5.719], [5.074, 6.894, 12.525], [9.73, 7.758, 7.4], [3.758, 1.373, 11.716], [4.166, 2.169, 8.011], [8.637, 0.988, 11.863], [9.373, 4.705, 7.654], [4.038, 6.242, 19.766], [2.144, 1.316, 11.606], [1.186, 0.104, 12.133], [4.89, 8.663, 6.272], [1.521, 10.343, 13.681], [7.924, 6.897, 14.008], [4.847, 4.519, 10.048], [0.785, 5.849, 11.957], [6.73, 9.033, 10.44], [3.679, 10.112, 8.11], [10.27, 10.38, 7.127], [7.26, 10.222, 9.426], [9.988, 9.17, 8.141], [6.169, 7.696, 6.727], [6.127, 0.39, 8.292], [6.271, 7.551, 9.921], [4.151, 4.286, 11.484], [9.416, 6.224, 5.37], [9.2, 7.764, 5.865], [9.672, 3.205, 9.902], [1.81, 0.848, 21.764], [11.055, 6.032, 16.303], [10.138, 7.619, 10.571], [1.136, 8.257, 10.182], [8.571, 9.499, 8.818], [10.389, 3.931, 8.666], [5.03, 7.325, 10.952], [7.811, 0.839, 10.478], [6.947, 6.06, 9.832], [2.196, 7.027, 10.12], [9.175, 7.247, 13.014], [9.216, 4.729, 6.024], [3.746, 9.859, 6.49], [6.428, 7.874, 8.351], [5.076, 3.48, 5.862], [2.205, 9.547, 5.95], [0.645, 10.102, 5.794], [0.906, 2.618, 6.125], [0.977, 9.071, 8.761], [0.717, 1.18, 5.322], [2.615, 4.418, 11.089], [3.995, 2.358, 6.391], [5.842, 6.102, 6.429], [2.51, 2.918, 5.999], [4.596, 0.791, 8.773], [4.445, 0.866, 10.348], [0.59, 2.769, 7.745], [10.373, 3.712, 5.448], [1.623, 9.267, 11.328], [10.183, 8.895, 5.099], [7.825, 0.194, 13.046], [4.241, 0.356, 12.87], [4.593, 5.357, 12.605], [10.621, 4.862, 23.608], [5.405, 6.248, 21.823], [8.731, 5.195, 19.628], [5.298, 8.715, 21.309], [1.872, 0.727, 23.901], [7.121, 8.636, 24.998], [3.617, 3.389, 25.0], [7.121, 10.109, 23.609], [8.399, 3.633, 18.211], [6.95, 2.281, 21.338], [7.12, 2.137, 23.415], [1.884, 3.39, 21.542], [5.648, 4.732, 18.232], [5.369, 2.092, 25.373], [1.871, 2.097, 25.373], [4.687, 2.384, 17.085], [3.606, 7.501, 21.241], [10.62, 3.391, 25.0], [3.622, 10.112, 23.614], [9.086, 9.998, 19.514], [7.118, 3.388, 25.0], [9.027, 6.136, 21.668], [1.871, 7.345, 25.374], [10.624, 8.64, 25.002], [10.186, 2.412, 18.138], [3.621, 2.14, 23.415], [5.222, 3.609, 21.615], [5.37, 0.726, 23.9], [5.368, 5.974, 23.894], [7.171, 7.883, 21.291], [7.124, 7.386, 23.411], [7.026, 6.472, 19.859], [8.866, 2.093, 25.371], [6.601, 1.621, 17.596], [1.859, 8.82, 21.584], [3.554, 2.423, 21.298], [8.872, 7.343, 25.367], [1.87, 5.979, 23.897], [5.228, 10.279, 19.826], [1.867, 4.54, 25.427], [6.225, 1.755, 19.544], [10.921, 0.991, 19.646], [10.05, 3.519, 16.276], [5.369, 4.534, 25.421], [10.788, 2.296, 21.332], [10.151, 3.544, 19.881], [10.627, 2.142, 23.417], [3.621, 8.638, 25.0], [3.387, 0.956, 19.828], [0.725, 1.0, 16.803], [7.191, 9.644, 20.103], [8.816, 1.363, 21.581], [8.869, 4.535, 25.423], [7.351, 4.085, 20.604], [10.623, 10.112, 23.613], [9.137, 8.732, 21.232], [8.845, 8.798, 17.99], [7.12, 4.859, 23.608], [10.713, 7.371, 21.281], [8.645, 1.115, 18.302], [5.372, 7.341, 25.367], [3.619, 7.389, 23.413], [10.631, 7.391, 23.414], [5.33, 0.97, 21.749], [8.869, 5.974, 23.896], [1.903, 6.322, 21.767], [3.617, 4.862, 23.612], [8.87, 0.724, 23.9], [5.373, 9.782, 25.425], [8.869, 9.784, 25.426], [1.873, 9.788, 25.43], [10.205, 7.459, 17.76], [9.749, 10.068, 14.869], [8.735, 2.568, 12.234], [3.831, 3.684, 19.639], [5.454, 5.056, 20.258], [1.16, 10.177, 15.654], [7.99, 9.97, 14.745], [1.951, 10.087, 20.186], [4.026, 3.904, 17.784], [7.106, 3.162, 16.092], [0.858, 8.605, 16.484], [10.438, 6.409, 19.467], [3.129, 9.959, 15.674], [1.506, 4.54, 16.117], [8.693, 6.006, 17.592], [7.604, 0.61, 15.939], [5.924, 9.638, 14.698], [4.085, 7.865, 13.389], [10.133, 0.39, 11.789], [5.705, 10.419, 17.883], [3.44, 8.999, 19.629], [3.262, 5.078, 16.39], [8.384, 4.416, 16.405], [7.166, 3.56, 10.45], [1.774, 3.431, 17.621], [4.216, 9.576, 14.212], [7.938, 8.135, 15.078], [1.544, 3.923, 14.542], [8.109, 5.532, 14.799], [11.052, 8.927, 19.357]]}, "run_times": ["melt and quench of 2 cells with the learned potential PET-MAD, 64 runs (173 atoms): 2,261 to 5,002 s each on 4 vCPUs (AMD EPYC, Intel Xeon).", "r²SCAN relaxation, 128 runs (173 atoms): 143 to 1,154 s each on 16 vCPUs (AMD EPYC, Intel Xeon).", "HSE06 single point, 4 runs (173 atoms): 465 to 1,065 s each on 16 vCPUs (AMD EPYC, Intel Xeon)."]}